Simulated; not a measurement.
{"step": "CH3NC* → CH3N* + C*", "face": "ScSi(010)", "about": "Part of a network of reactions for the thermal atomic layer deposition of ScSi on itself. The slab was cut from the crystal at rev-vdW-DF2's lattice (a = 3.975, b = 9.870, c = 3.658 Å), and is 7.6 Å thick, with its lowest 50% of atoms held and Sc and Si outermost. In rev-vdW-DF2 it had the lowest surface energy of 26 endings of 9 low-index faces that aren't polar, each in its smallest cell, at chemical potentials midway between those of the film's equilibria with its two neighbouring solids. In rev-vdW-DF2's tests of this slab with Cl, CO and an adatom, a finer k-mesh than the energies' moved an energy of adsorption by up to 0.01 eV (0.6%), a wider cell (where the site was the same) by 0.007 eV (0.3%), and more held layers by 0.02 eV (1.1%), where the percentages are of those energies' mean size. Its low work function can bring the program's warning of density in the vacuum, but 7.5 Å more vacuum moved the energies of HN(CH₃)₂, CH₃ and Br by at most 0.001 eV (0.1% of their binding).", "method": "Plane-wave PAW DFT in our DFT code. rev-vdW-DF2 made the structures and vibrations, from starts that learned potentials proposed, and r²SCAN+rVV10, optB88-vdW and RPBE are single points on those structures. optB88-vdW is close kin to rev-vdW-DF2, so their agreement shows little, and RPBE has no dispersion, so it binds large fragments too weakly. A star marks what is adsorbed. Each fragment is alone in its cell on a clean face, where a film that grows is crowded and rough. Energies are electronic, with no zero-point energy unless they say so. The slab is Sc32Si32, with its lowest 32 atoms held, in a cell of 1.16 nm² by 25 Å, with a dipole correction. Its k-mesh is 2×2 shifted for structures and 3×3 for energies, which are extrapolated from a Gaussian smearing of 0.2 eV. Each energy had a search for lower electronic states. rev-vdW-DF2's also tested for a magnet, and the other methods have spin only where it found one. Wavenumbers are with the slab held still, so by the reduced mass the stretch of a bond to one of its atoms is too low, by up to about half where that atom is much the lighter. Reactants and products are each at their lowest found, and apart, from runs that aren't among those timed here. Atoms count as bonded within 1.22 times the sum of their covalent radii plus 0.1 Å, and hollows of different stacking aren't told apart.", "search": "The learned potential PET-MAD began 18 scans and 40 guesses with the bonds half made, and refined the lowest, which it also tried at 24 other places. Another learned potential climbed from 32 copies of the lowest tops. DFT tried 2 of the lowest paths, and a lower one may exist. Moves between sites and conformers are taken to be faster than the step. One calculator jumped between all these structures, which is the likely cause of any warning on its trajectory's energy.", "known_errors": ["Against 15 barriers of small molecules on Ru, Rh, Ir and NiAl, derived from measurements (three are those of functionals that match molecular beams, one of them RPBE), the mean absolute error was 0.41 eV (46% of the mean size) in rev-vdW-DF2, 0.50 (55%) in r²SCAN+rVV10, 0.35 (39%) in optB88-vdW and 0.16 (18%) in RPBE. On average rev-vdW-DF2 put the 7 from the gas 0.56 eV (77%) too low, the 5 splittings on the surface 0.29 eV (31%) too low and the 3 recombinations 0.28 eV (22%) too high. In rev-vdW-DF2, 29 differences between them of over 0.2 eV (0.87 on average) were 58% off, and 86% had the right sign. So rev-vdW-DF2 missed our pass mark (0.2 eV and 25%, with differences under 50% off and 85% right in sign). RPBE met it. Trends between faces are barely tested. No measured case had a halogen, a precursor or a large ligand, or was on Mo or a silicide.", "A random 162 steps were searched again on PET-MAD alone, about three times as hard and from another seed. In rev-vdW-DF2 its top was over 0.1 eV lower (about 14% of a typical barrier) in 24, and that much higher in 11. Only 10 of the lower ones were converged saddles that lead to the products, and those were at most 0.5 eV lower.", "As a test of the program alone, VASP made r²SCAN+rVV10 single points on the same structures for 1099 steps of smaller fragments without spin. Its barriers differed from our DFT code's by a mean 0.004 eV (0.6% of their mean size), and by at most 0.03."], "outcome": "The top is a saddle that was converged on DFT's forces, with a negative curvature along its mode. DFT relaxations from its two sides gave the structures before and after it. Those could stop at 0.05 eV/Å, so either may be a shelf and no true minimum.", "top_above_the_reactants_eV": {"rev-vdW-DF2": 1.23, "r²SCAN+rVV10": 1.25, "optB88-vdW": 1.15, "RPBE": 1.28, "range": "0.13 eV, 11% of their mean size (0.10 eV without RPBE)"}, "reaction_energy_eV": {"rev-vdW-DF2": 0.56, "r²SCAN+rVV10": 0.59, "optB88-vdW": 0.54, "RPBE": 0.86, "range": "0.32 eV, 50% of their mean size (0.05 eV without RPBE)", "signs": "agree"}, "rates": {"about": "By transition-state theory, at kT/h over the highest in free energy of the top and the two sides, with no tunnelling, diffusion or count of equivalent paths. Where two fragments meet, a constant is per site, and is to be multiplied by both coverages. The adsorbate's atoms vibrate harmonically on a rigid slab, with imaginary modes and those under 50 cm⁻¹ raised to that, which understates the entropy of what is loosely bound.", "°C": [200, 300, 400], "forward": {"rev-vdW-DF2_zero_point_change_to_the_top_eV": -0.07, "rev-vdW-DF2_prefactor_over_the_top_at_300_°C_per_s": "2.9e+12", "log10_rate_constant_per_s": {"rev-vdW-DF2": [0.1, 2.3, 3.8], "r²SCAN+rVV10": [-0.2, 2.1, 3.6], "optB88-vdW": [0.9, 2.9, 4.4], "RPBE": [-0.5, 1.8, 3.4], "range": [1.4, 1.1, 1.0], "range_without_RPBE": [1.1, 0.8, 0.8]}}, "backward": {"rev-vdW-DF2_zero_point_change_to_the_top_eV": -0.03, "rev-vdW-DF2_prefactor_over_the_top_at_300_°C_per_s": "5.8e+12", "log10_rate_constant_per_s": {"rev-vdW-DF2": [6.0, 7.2, 8.1], "r²SCAN+rVV10": [6.0, 7.2, 8.1], "optB88-vdW": [6.6, 7.7, 8.5], "RPBE": [8.7, 9.4, 9.9], "range": [2.7, 2.2, 1.8], "range_without_RPBE": [0.6, 0.5, 0.4]}}}, "in_rev-vdW-DF2": {"apart": {"CH3NC*": "C to 2 Sc and 1 Si; N to 2 Sc", "CH3N*": "C to 1 Sc; H to 1 Sc; N to 2 Sc and 1 Si", "C*": "C to 3 Sc and 2 Si"}, "along_the_path": {"before": {"eV_against_the_top_on_the_structures_mesh": -1.19, "parting_C1–N2_Å": 1.42, "bonded": "C to 2 Sc and 1 Si; N to 2 Sc"}, "top": {"eV_against_the_top_on_the_structures_mesh": 0.0, "parting_C1–N2_Å": 2.31, "bonded": "C to 2 Sc and 1 Si; N to 2 Sc; C to 1 Sc; H to 1 Sc"}, "after": {"eV_against_the_top_on_the_structures_mesh": -0.22, "parting_C1–N2_Å": 3.16, "bonded": "C to 2 Sc and 1 Si; N to 2 Sc; C to 1 Sc; H to 1 Sc"}}, "at_the_top": {"bonds_to_the_slab_Å": {"C1–Si(s)": [1.82], "C1–Sc(s)": [2.27, 2.27], "N2–Sc(s)": [2.0, 2.14], "C3–Sc(s)": [2.59], "H4–Sc(s)": [2.21]}, "own_bonds_Å": {"N2–C3": 1.42, "C3–H4": 1.15, "C3–H5": 1.11, "C3–H6": 1.1}, "bader_charge_e": -2.67, "bader_charges_e": {"C1": -1.75, "N2": -1.2, "C3": 0.36, "H4": -0.11, "H5": 0.01, "H6": 0.03}, "work_function_eV": {"clean": 2.93, "with_it": 3.16}, "d_band_centre_of_the_bonded_atoms_when_clean_eV": 1.38, "largest_move_of_a_slab_atom_Å": 0.48, "wavenumbers_cm-1": "289i 115 186 240 278 347 373 386 638 1033 1081 1134 1354 1387 1490 2431 2870 2913", "structure_Å": "C1 0.00 0.00 0.86; N2 1.55 -1.52 1.65; C3 2.19 -0.88 2.75; H4 2.95 -0.07 2.44; H5 2.78 -1.59 3.36; H6 1.49 -0.33 3.40; Si(s) 0.37 -0.35 -0.90; Sc(s) -2.12 -0.35 0.13; Sc(s) 0.17 2.14 0.13; Sc(s) 2.77 -0.43 0.26; Sc(s) 0.65 -2.71 0.32"}}, "run_times": ["a search for a fragment's poses with the learned potential PET-MAD (70 atoms): 470 s on 16 vCPUs (AMD EPYC).", "a search for a step's saddles with the learned potential PET-MAD (70 atoms): 470 s on 16 vCPUs (Intel Xeon).", "rev-vdW-DF2 search for a saddle and its ends in our DFT code, with the learned potential PET-MAD choosing the steps (70 atoms): 907 s on 16 vCPUs (Intel Xeon).", "rev-vdW-DF2 relaxation of a slab in our DFT code (64 atoms): 66 s on 16 vCPUs (Intel Xeon).", "rev-vdW-DF2 single point on a slab in our DFT code, with a search for lower electronic states, 3 runs (64 to 70 atoms): 26 to 294 s each on 16 vCPUs (AMD EPYC, Intel Xeon).", "r²SCAN+rVV10 single point on a slab in our DFT code, with a search for lower electronic states, 2 runs (64 to 70 atoms): 99 to 215 s each on 16 vCPUs (AMD EPYC, Intel Xeon).", "optB88-vdW single point on a slab in our DFT code, with a search for lower electronic states, 2 runs (64 to 70 atoms): 34 to 96 s each on 16 vCPUs (AMD EPYC, Intel Xeon).", "RPBE single point on a slab in our DFT code, with a search for lower electronic states, 2 runs (64 to 70 atoms): 48 to 60 s each on 16 vCPUs (Intel Xeon).", "searches for saddles and their ends with a learned potential, and not DFT (70 atoms): 12 s on one shared H100.", "rev-vdW-DF2 force constants of an adsorbate by finite differences in our DFT code (70 atoms): 406 s on 16 vCPUs (AMD EPYC)."]}